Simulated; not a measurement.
{"formula": "Pd5Au2In", "space_group": "I4/mmm", "property": "electron–phonon coupling and superconductivity", "method": {"name": "Harmonic phonons and their coupling to the electrons by linear response in PBEsol, with spin–orbit coupling, and then the isotropic Eliashberg equations, with an assumed μ* of 0.13, the conventional value (arXiv:cond-mat/9604124), which we take at the phonons' root mean square energy", "program": "dft", "known_error": "In our tests on 11 heavy superconductors it gave 0.4 to 3.4 times the measured transition temperatures, and typically 0.8 times."}, "notes": ["The mesh of phonons stands for a supercell 12 Å wide. The electrons' smearing of 0.4 eV, with which the phonons were calculated, can hide a weak charge-density wave. For the sums over the Fermi surface, the phonons and their coupling were interpolated onto a much denser mesh.", "A transition temperature of zero means that none was found down to 0.1 K.", "It's in PBEsol since we don't run r²SCAN's linear response with spin–orbit coupling."], "caution": "Some of these results are doubtful; see the notes after them.", "values": {"electron_phonon_coupling_lambda": 0.14, "lambda_by_the_element_that_moves": {"Pd": 0.08, "Au": 0.04, "In": 0.02}, "three_lowest_branches_share_of_lambda_percent": 31, "most_strongly_coupled_share_of_the_zone_that_gives_half_of_lambda_percent": 32, "superconducting_temperature_K": 0.0, "superconducting_temperature_at_other_mu_star_K": {"0.10": 0, "0.16": 0}, "superconducting_temperature_anisotropic_K": 0.0, "sommerfeld_coefficient_with_phonon_enhancement_mJ_per_K2_per_mol_of_formula_units": 11, "states_of_both_spins_at_fermi_level_per_eV_per_atom": 0.5, "plasma_energy_eV": 3.8, "root_mean_square_fermi_speed_1e6_m_per_s": 0.41, "coupling_weighted_logarithmic_mean_phonon_energy_meV": 11, "coupling_weighted_root_mean_square_phonon_energy_meV": 14, "lambda_times_mean_square_phonon_energy_meV2": 25, "phonon_energy_below_which_half_of_lambda_lies_meV": 12, "highest_phonon_energy_meV": 26}, "structure": {"cell": {"a": 4.023, "c": 15.865}, "sites": [["Pd", "2a", 0, 0, 0], ["Pd", "8g", 0, 0.5, 0.123], ["Au", "4e", 0, 0, 0.2502], ["In", "2b", 0, 0, 0.5]], "relaxed_in": "r²SCAN", "starting_structure": "a calculated one from the Alexandria database"}, "ground_state": {"method": "r²SCAN", "program": "dft", "energy_above_hull_meV_per_atom": 2, "magnetic_order": "none"}, "notes_on_the_results": {"notes": ["The values aren't for the structure given, but for the one to which it relaxes again in PBEsol without spin–orbit coupling, where its volume is 2.5% smaller.", "With an eighth of the points on the mesh for the Fermi surface, λ comes out 5% higher. The full mesh's density of states is within 3% of the converged one. The phonons' own mesh wasn't refined. The phonons were calculated directly at none of the wavevectors that would double the primitive cell, so an instability there could be missed."]}, "run_times": {"this_property": ["PBEsol single point, 2 runs (8 atoms): 5 s (64 k-points) and 13 s (800 k-points) on 4 vCPUs (Intel Xeon).", "PBEsol relaxation (8 atoms, 400 k-points, 6 steps): 16 s on 4 vCPUs (Intel Xeon).", "PBEsol+SOC DFPT electron–phonon coupling with its ground state, Boltzmann resistivity and Eliashberg equations (8 atoms, 243 k-points, 9-point q-mesh, 4,608-point fine k- and q-mesh): 1.8 h on 60 vCPUs (Intel Xeon).", "Together these used 107 vCPU-hours."]}}